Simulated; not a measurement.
{"formula": "CaYSe2", "space_group": "R-3m", "property": "relaxed structure and formation energy", "method": {"name": "r²SCAN+rVV10", "program": "dft"}, "notes": ["A learned potential took the relaxation's first steps, and DFT finished it. No distortion of lower symmetry was looked for, except any that an order of spins or orbitals brings, so the crystal may be unstable against one.", "The hull is built from a list of measured and predicted phases of these elements, in the same method. Most of those were relaxed by a learned potential and then loosely by DFT, which in a few left the potential's cell as it was.", "In our tests the cohesive energies of 22 transition metals missed by 0.4 eV per atom on average, and a compound carries its elements' errors in proportion.", "The states at the Fermi level are averaged over about 0.1 eV.", "The formation energy is relative to fcc Ca, hcp Y (ferromagnetic in r²SCAN+rVV10, unlike the real metal; the moments lower that metal by about 40 meV per Y atom) and trigonal Se.", "Our list of phases has no other structure of this formula, so none was compared."], "structure": {"cell": {"a": 4.079, "c": 20.342}, "sites": [["Ca", "3a", 0, 0, 0], ["Y", "3b", 0, 0, 0.5], ["Se", "6c", 0, 0, 0.2489]], "relaxed_in": "r²SCAN+rVV10", "before_relaxation": {"source": "a calculated one from the Alexandria database", "space_group": "R-3m", "cell": {"a": 4.11, "c": 20.557}, "sites": [["Ca", "3a", 0, 0, 0], ["Y", "3b", 0, 0, 0.5], ["Se", "6c", 0, 0, 0.2488]]}}, "values": {"formation_energy_eV_per_atom": -2.175, "energy_above_hull_meV_per_atom": 16, "cohesive_energy_eV_per_atom": 5.17, "band_gap_eV": 0.0, "states_at_fermi_level_per_eV_per_atom": 0.36, "unenhanced_sommerfeld_coefficient_mJ_per_K2_per_mol_of_atoms": 0.85, "density_g_per_cm3": 4.88, "volume_Å3_per_atom": 24.43, "magnetic_order": "none", "dimensions_of_bonding": 3, "is_polar": false, "nearest_neighbours_Å": {"Y–Se": 2.89, "Ca–Se": 2.91}, "neighbours": {"Ca": "6 Se at 2.91 Å [CaSe₆ octahedron]", "Y": "6 Se at 2.89 Å [YSe₆ octahedron]", "Se": "3 Y at 2.89 Å and 3 Ca at 2.91 Å"}, "lowest_mixture_of_other_formulas": [{"formula": "CaY2Se3", "space_group": "P-3m1", "share_of_atoms": 0.75, "formation_energy_eV_per_atom": -2.143, "structure_is_from": "OQMD"}, {"formula": "CaSe", "space_group": "Fm-3m", "share_of_atoms": 0.25, "formation_energy_eV_per_atom": -2.337, "structure_is_from": "the Materials Project"}], "energy_above_that_mixture_meV_per_atom": 16}, "notes_on_the_results": {"notes": ["Through its 6 Se, Ca shares edges with 6 Ca and 6 Y, and corners with 6 Y. Through its 6 Se, Y shares edges with 6 Ca and 6 Y, and corners with 6 Ca.", "No lower state came from starting with parallel or opposed spins. The first, coarse run had moments, which died in the relaxation."], "on_the_method": {"known_error": "On compounds with a large volume per atom in our tests, it missed measured formation enthalpies by 0.06 eV per atom and volumes by 1.7% on average. Its competing phases and elements may have used any of our builds. Put on one zero, their energies agreed within 0.13 meV per atom in nine of ten, but about one magnetic run in fifty ended in another state."}}, "run_times": {"relaxation_and_ground_state": ["The learned potential PET-MAD, first guess at the structure, which DFT may not use (4 atoms): 12 s on 4 vCPUs (AMD EPYC).", "r²SCAN+rVV10 single point, 6 runs: from 6 s (4 atoms, 108 k-points, spin-polarised) to 9 s (8 atoms, 196 k-points, spin-polarised, light settings) on 4 vCPUs (AMD EPYC), summing to 45 s.", "r²SCAN+rVV10 single point, 2 runs (8 atoms, 196 k-points, spin-polarised, light settings): 7 to 9 s each on 16 vCPUs (AMD EPYC).", "r²SCAN+rVV10 relaxation, 3 runs (4 atoms): from 8 s (400 k-points, spin-polarised, 5 steps) to 13 s (2,048 k-points, 4 steps) on 16 vCPUs (AMD EPYC), summing to 30 s.", "r²SCAN+rVV10 single point with band energies (4 atoms, 500 k-points, bands at 213 k-points): 13 s on 4 vCPUs (AMD EPYC).", "Together these used 17 vCPU-minutes."]}}